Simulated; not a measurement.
{"formula": "KV2SbO8", "space_group": "Pnma", "property": "band gap", "method": {"name": "HSE06, without phonons or spin–orbit coupling, but for the values that name the coupling", "program": "dft"}, "notes": ["HSE06's band edges were sought on its k-mesh, at points where the ground state's bands lie at or near their edges, and where its own levels pointed to a narrower gap. So a place that symmetry doesn't fix is usually taken from those bands, and is only rough.", "The change that spin–orbit coupling makes to the gap is from HSE06 made self-consistent with it.", "Coordinates of k are in the reciprocal axes of the conventional cell."], "structure": {"cell": {"a": 14.799, "b": 5.548, "c": 8.6}, "sites": [["K", "4c", 0.118, 0.25, 0.0554], ["V", "4c", 0.2155, 0.25, 0.4845], ["V", "4c", 0.4753, 0.25, 0.791], ["Sb", "4c", 0.3792, 0.25, 0.1793], ["O", "4c", 0.1329, 0.25, 0.3653], ["O", "4c", 0.3175, 0.25, 0.3816], ["O", "4c", 0.3863, 0.25, 0.6849], ["O", "4c", 0.45, 0.25, 0.9861], ["O", "8d", 0.04, 0.5023, 0.7672], ["O", "8d", 0.2072, 0.5087, 0.6011]], "relaxed_in": "r²SCAN", "starting_structure": "a measured one from the Crystallography Open Database"}, "values": {"band_gap_eV": 4.57, "gap_type": "indirect", "valence_top_at": "zone-boundary point k = (0, 0, 0.5)", "conduction_bottom_at": "near k = (0, 0.47, 0)", "least_direct_gap_eV": 4.65, "least_direct_gap_at": "zone-boundary point k = (0, 0.5, 0.5)", "band_gap_with_spin_orbit_eV": 4.58, "least_direct_gap_with_spin_orbit_eV": 4.65}, "ground_state": {"method": "r²SCAN", "program": "dft", "energy_above_hull_meV_per_atom": 0, "band_gap_eV": 3.42, "band_gap_with_spin_orbit_eV": 3.42, "magnetic_order": "none"}, "notes_on_the_results": {"on_the_method": {"known_error": "In our tests on 35 oxides of early transition metals to which it gave over 4 eV, HSE06's gap was always wider than the measured one, mostly an edge of absorption, by 1.0 eV on average."}}, "run_times": {"this_property": ["HSE06 single point with band energies, 2 runs (48 atoms): 36 s (6 k-points, bands at 3 k-points) and 49 s (8 k-points, bands at 6 k-points) on 16 vCPUs (AMD EPYC).", "HSE06+SOC single point with band energies (48 atoms, 6 k-points, bands at 3 k-points): 3.1 min on 32 vCPUs (AMD EPYC).", "Together these used 2.0 vCPU-hours."]}}